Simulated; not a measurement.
{"formula": "Li4MnW3O12", "space_group": "P2", "property": "refractive index and optical absorption", "method": {"name": "r²SCAN+U by independent particles, moved to HSE06's gap, without excitons, local fields, phonons or spin–orbit coupling", "program": "dft", "known_error": "We have no test on magnets, and in our tests on 54 other crystals with direct gaps over 1.2 eV, it missed the refractive index measured below the gap by 3% on average."}, "notes": ["In a magnet one shift for all transitions is crude, and those within an ion's own shell, which colour many such crystals, are missing. If p, d or f levels of W form a band edge, spin–orbit coupling mixes them, which can brighten a weak or forbidden transition, though not one that parity forbids, and can shrink the spread between polarisations.", "The onsets share the error of HSE06's gap. In our tests on 44 magnetic insulators of 3d metals, HSE06 missed the measured gap, mostly an edge of absorption, by 0.7 eV on average, and was usually too wide.", "The remaining notes are on the crystal's structure and ground state.", "In our tests on oxides of divalent Mn or Ni, the gap in r²SCAN with a U was mostly too narrow, by up to 1.8 eV.", "r²SCAN+U can choose the wrong magnetic order, or give one to a crystal that really has none."], "structure": {"cell": {"a": 4.951, "b": 8.89, "c": 5.018, "beta": 91.17}, "sites": [["Li", "1a", 0, 0, 0], ["Li", "1b", 0, 0.3441, 0.5], ["Li", "1c", 0.5, 0.8725, 0], ["Li", "1d", 0.5, 0.5129, 0.5], ["Mn", "1a", 0, 0.5989, 0], ["W", "1b", 0, 0.7715, 0.5], ["W", "1c", 0.5, 0.311, 0], ["W", "1d", 0.5, 0.0872, 0.5], ["O", "2e", 0.191, 0.8121, 0.8097], ["O", "2e", 0.2262, 0.6376, 0.3495], ["O", "2e", 0.2605, 0.9577, 0.3465], ["O", "2e", 0.2679, 0.4398, 0.8345], ["O", "2e", 0.2942, 0.2705, 0.3073], ["O", "2e", 0.2972, 0.1309, 0.8057]], "relaxed_in": "r²SCAN+U (U = 1.7 eV on Mn and 3 eV on W)", "starting_structure": "a calculated one from the Materials Project"}, "values": {"refractive_index_at_long_wavelengths": 2.09, "electronic_permittivity": 4.36, "refractive_index_at_589_nm": 2.16, "refractive_index_at_589_nm_by_polarisation": {"along b": 2.12, "at 11° from a": 2.14, "at 12° from c": 2.23}, "birefringence_at_long_wavelengths": 0.107, "birefringence_at_589_nm": 0.104, "abbe_number": 18, "onset_of_direct_absorption_at_1_per_μm_eV": 2.99, "onset_above_band_gap_eV": 0.19, "onset_of_direct_absorption_at_10_per_μm_eV": 4.75, "direct_absorption_at_589_nm_per_μm": 0, "efficiency_of_an_ideal_solar_cell_0.5_μm_thick_by_direct_absorption_percent": 4.1}, "ground_state": {"method": "r²SCAN+U", "program": "dft", "energy_above_hull_meV_per_atom": 60, "magnetic_order": "antiferromagnetic"}, "notes_on_the_results": {"notes": ["Every transition is moved up by 0.81 eV, which makes the least direct gap 2.97 eV, as in HSE06. The band gap in HSE06 is 2.80 eV, and without phonons nothing is absorbed between the two.", "The transition across r²SCAN+U's least direct gap is forbidden or nearly so: its Kane energy 2|p|²/m is under 0.01 eV. The first transition at that point whose mean Kane energy is 1 eV or more lies 2.57 eV higher.", "Some polarisation reaches 1 per μm at 2.97 eV, and at 3.06 eV all of them do, a spread of 0.08 eV. The first polarisation lies along b and the last at 29° from c, 90° apart.", "Up to 10 eV, the mean ε₂, smoothed by 0.1 eV, has peaks of 0.50 at 3.2 eV, 0.90 at 3.7 eV, 0.88 at 4.3 eV and 5.7 at 6.0 eV.", "Sunlight (AM1.5G) offers 3.1 mA/cm² above the band gap of 2.80 eV, of which a film 500 nm thick on a mirror, with no reflection at its front, absorbs 1.8 by direct transitions. With only the radiative loss of a perfect absorber with that gap, a film's efficiency would be 4.1%."]}, "run_times": {"this_property": ["HSE06 single point with band energies (40 atoms, 20 k-points, bands at 7 k-points, spin-polarised): 2.1 min on 16 vCPUs (AMD EPYC).", "r²SCAN+U single point with independent-particle optics (40 atoms, 96 k-points, 48-point k-mesh for the optics, 284 bands, k·p interpolation between the k-points, spin-polarised): 6.3 min on 16 vCPUs (Intel Xeon).", "r²SCAN+U single point with independent-particle optics (40 atoms, 96 k-points, 1 k-point for the optics, 94 empty bands, spin-polarised): 5.7 min on 16 vCPUs (Intel Xeon).", "Together these used 3.8 vCPU-hours."]}}